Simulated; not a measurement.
{"formula": "GaF3", "space_group": "Pm-3m", "property": "Bader charges", "method": {"name": "r²SCAN, with Bader's analysis of the density", "program": "our DFT code", "known_error": "In our tests on over 100 crystals, our DFT code's and VASP's mean charges of an element differed by 0.01 e in the median, and by about 0.3 e at most, in perchlorates, where our DFT code's match a calculation with all the electrons."}, "notes": ["A Bader charge is not an oxidation state: in a salt it's usually smaller, and in an alloy it also counts how the atoms share the space.", "Our own script averages the atoms' charges, and gives any maximum of the density on a bond between two like atoms of a non-metal or metalloid to those atoms.", "The remaining notes are on the crystal's structure and ground state.", "The gap of a halide in r²SCAN is typically 25 to 35% too narrow, by our tests."], "values": {"mean_charges_e": {"Ga": 2.27, "F": -0.76}, "mean_basin_volumes_Å3": {"Ga": 6.3, "F": 14.5}}, "structure": {"cell": {"a": 3.76}, "sites": [["Ga", "1a", 0, 0, 0], ["F", "3d", 0.5, 0, 0]], "relaxed_in": "r²SCAN", "starting_structure": "a calculated one from the Open Quantum Materials Database"}, "ground_state": {"method": "r²SCAN", "program": "our DFT code", "energy_above_hull_meV_per_atom": 29, "magnetic_order": "none"}, "notes_on_the_results": {"notes": ["The basins leave out 6% of the cell, where the density is under 0.001 electrons per bohr³.", "The remaining notes are on the crystal's structure and ground state.", "The crystal's relaxation began in space group P321 with 12 atoms in the primitive cell, and ended within 0.03 Å of the higher symmetry of space group Pm-3m.", "The crystal lies 29 meV per atom above another structure of this formula, a measured one (COD 8100893) in space group R-3c."]}, "run_times": {"this_property": ["Our DFT code, r²SCAN single point with Bader charges (4 atoms, 686 k-points): 3 s on 4 vCPUs (Intel Xeon)."]}}